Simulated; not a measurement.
{"formula": "CuZn2InSe4", "space_group": "I-42m", "property": "point defect", "of": {"defect": "N on Se's site"}, "method": {"name": "r²SCAN supercell at one k-point, searched from several starting structures in PBEsol, corrected for its size, and set against HSE06's band edges", "program": "VASP 6.6.1, with our DFT code for the band edges and the permittivity, and pydefect 0.10.1 for the correction", "known_error": "Twenty-four acceptors' levels were 0.26 eV from measured ones on average, and mostly too deep; formation energies were 0.5 eV off for Schottky and Frenkel pairs, nearly all in halides, and a like calculation of neutral oxygen vacancies was 0.8 eV off."}, "notes": ["Charges from +1 to −1 were calculated, in a supercell of 48 atoms whose images lie 10.7 Å apart. There, at one mean-value k-point, away from Γ, VASP relaxed eight defect structures with PBEsol, and then, with r²SCAN, the best at each charge that the defect held. A relaxation stops, often at its first step in the second functional, once it is predicted to gain under 4 meV more in the first or 8 meV in the second, and that gain is counted. One that runs out of steps may have up to 50 meV left. The size correction (after Kumagai and Oba) uses a static permittivity of 11.0 to 11.2 by axis.", "N₂ is taken as no richer than at 1000 K and 1 bar, and all else is at 0 K.", "Only the nearest neighbours are listed, so longer bonds may be left out.", "The remaining notes are on the crystal's structure and ground state.", "r²SCAN puts Cu's and Ag's filled d levels too high, so such a compound's gap is typically 0.6 to 1.1 eV too narrow, and can close."], "caution": "Some of these results are doubtful; see the notes after them.", "values": {"host_band_gap_eV": 1.43, "stable_charges": [0, -1], "transition_levels": [{"charges": "0/-1", "above_valence_band_eV": 0.06, "below_conduction_band_eV": 1.37, "kind": "shallow acceptor"}], "formation_energy_with_fermi_level_at_valence_band_top_eV": {"0": 3.27, "-1": 3.33}, "formation_energy_with_fermi_level_in_mid_gap_eV": 2.62, "growth_for_these_energies": {"favours_the_defect": "most", "chemical_potentials_from_elements_at_0_K_eV": {"N": -1.03, "Se": -0.87}, "in_equilibrium_with": ["the phases into which the crystal would decompose, in its place", "elemental Cu", "N₂ gas at 1000 K and 1 bar", "solid ZnSe from the Materials Project", "solid ZnIn₂Se₄ from the Materials Project"]}}, "structure": {"cell": {"a": 5.735, "c": 11.497}, "sites": [["Cu", "2a", 0, 0, 0], ["Zn", "4d", 0, 0.5, 0.25], ["In", "2b", 0, 0, 0.5], ["Se", "8i", 0.2356, 0.2356, 0.1284]], "relaxed_in": "r²SCAN", "starting_structure": "a calculated one from the Materials Project"}, "ground_state": {"method": "r²SCAN", "program": "our DFT code", "energy_above_hull_meV_per_atom": 5, "magnetic_order": "none"}, "notes_on_the_results": {"notes": ["Aligned by the mean electrostatic potential, HSE06's valence-band top lies 0.54 eV below r²SCAN's, and its conduction-band bottom 0.18 eV above r²SCAN's, whose gap is 0.71 eV with the supercell's settings. Unless it is said below, a deep level stays put while those edges move, so its depth changes by that edge's shift.", "The level (0/−1) is shallow: no deeper state of its hole was found by a search that began in PBEsol, and a hydrogen-like model with a calculated band mass of 0.58 free-electron masses binds it by roughly 0.064 eV.", "At a charge of −1, it has 1 Cu at 1.96 Å, 2 Zn at 1.96 Å and 1 In at 2.13 Å, where Se had 1 Cu at 2.41 Å, 2 Zn at 2.47 Å and 1 In at 2.60 Å.", "These energies put the crystal 5 meV per atom above its competing phases of other formulas, which is within the functional's error, so it is taken as level with them, which narrows the chemical potentials' range or fixes them.", "With the Fermi level at the valence-band top, the formation energy is 6.24 eV at a charge of +1. By these runs that charge is never stable, and in a larger cell the defect may not keep it."]}, "run_times": {"this_property": ["Our DFT code, r²SCAN single point (8 atoms, 75 k-points): 10 s on 4 vCPUs (AMD EPYC).", "Our DFT code, HSE06 single point (8 atoms, 75 k-points): 33 s on 16 vCPUs (AMD EPYC).", "Our DFT code, r²SCAN single point with band energies (8 atoms, 5×5×5 k-mesh, bands at 4 k-points): 12 s on 4 vCPUs (AMD EPYC).", "Our DFT code, r²SCAN DFPT Γ-point phonons, permittivity and Born charges with their ground state (8 atoms, 200 k-points, further k-points of its own for the field's response): 70 s on 16 vCPUs (AMD EPYC).", "pydefect, finite-size charge corrections, 7 runs: 2 s each on 4 vCPUs, summing to 14 s.", "Its runs, timed or not, include those on the perfect crystal, and any on an element, but not those behind its hull of competing phases."]}}